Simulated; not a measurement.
{"formula": "Cs2Hg3S4", "space_group": "Ibam", "property": "electric field gradients and quadrupole couplings", "method": {"name": "r²SCAN+rVV10", "program": "dft", "known_error": "These runs use's own PAW data, which differ from the ground state's."}, "notes": ["The gradients are for atoms at rest. Vzz is the tensor's principal value of largest size. A coupling is the size of eQVzz/h, for the isotope's tabulated quadrupole moment Q (Stone, IAEA, INDC(NDS)-0833, 2021). A site's number counts its element's sites in the structure's order.", "Spin–orbit coupling is left out, which can move the gradients at and beside Hg. In our tests it moved some heavy elements' by next to nothing, and Bi's in Bi₂Se₃ by over half.", "The remaining notes are on the crystal's structure and ground state.", "The gap in r²SCAN+rVV10 is typically 20 to 30% too narrow, by our tests."], "caution": "Some of these results are doubtful; see the notes after them.", "values": {"sites": {"Cs": {"Vzz_1e21_V_per_m2": 5.91, "asymmetry": 0.32, "isotope": "133Cs", "quadrupole_coupling_size_MHz": 0.49, "highest_NQR_line_MHz": 0.104}, "Hg1": {"Vzz_1e21_V_per_m2": 6.35, "asymmetry": 0.02, "Vzz_axis": "along a", "isotope": "201Hg", "quadrupole_coupling_size_MHz": 59.4, "highest_NQR_line_MHz": 29.7}, "Hg2": {"Vzz_1e21_V_per_m2": -66.8, "asymmetry": 0.15, "Vzz_axis": "towards a neighbouring S", "isotope": "201Hg", "quadrupole_coupling_size_MHz": 625, "highest_NQR_line_MHz": 314}, "S": {"Vzz_1e21_V_per_m2": -11.8, "asymmetry": 0.8, "isotope": "33S", "quadrupole_coupling_size_MHz": 19.8, "highest_NQR_line_MHz": 10.9}}}, "structure": {"cell": {"a": 6.252, "b": 11.627, "c": 14.379}, "sites": [["Cs", "8j", 0.2407, 0.3799, 0], ["Hg", "4a", 0, 0, 0.25], ["Hg", "8g", 0, 0.3431, 0.25], ["S", "16k", 0.2215, 0.1326, 0.1414]], "relaxed_in": "r²SCAN+rVV10", "starting_structure": "a measured one from the Crystallography Open Database"}, "ground_state": {"method": "r²SCAN+rVV10", "program": "dft", "energy_above_hull_meV_per_atom": 0, "magnetic_order": "none"}, "notes_on_the_results": {"notes": ["We haven't compared a gradient at Hg1 and Hg2 with measurement, so the known error doesn't cover it.", "Where the asymmetry is near 1, Vzz's sign and axis say little."]}, "run_times": {"this_property": ["r²SCAN+rVV10 single point with electric field gradients (18 atoms, 80 k-points): 23 s on 4 vCPUs (Intel Xeon)."]}}